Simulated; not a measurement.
{"formula": "La3Pd7Cu2", "space_group": "R-3m", "property": "electric field gradients and quadrupole couplings", "method": {"name": "r²SCAN", "program": "our DFT code", "known_error": "In our tests on 74 crystals, 83 quadrupole couplings of various elements lay typically 10% from the measured ones, and within 25% four times in five, though small ones can be far off."}, "notes": ["The gradients are for atoms at rest. Vzz is the tensor's principal value of largest size. A coupling is the size of eQVzz/h, for the isotope's tabulated quadrupole moment Q (Stone, IAEA, INDC(NDS)-0833, 2021). A site's number counts its element's sites in the structure's order."], "caution": "Some of these results are doubtful; see the notes after them.", "values": {"sites": {"La1": {"Vzz_1e21_V_per_m2": 14.5, "asymmetry": 0.0, "isotope": "139La", "quadrupole_coupling_size_MHz": 72.1, "highest_NQR_line_MHz": 15.4}, "La2": {"Vzz_1e21_V_per_m2": 0.82, "asymmetry": 0.0, "isotope": "139La", "quadrupole_coupling_size_MHz": 4.09, "highest_NQR_line_MHz": 0.876}, "Pd1": {"Vzz_1e21_V_per_m2": -11.8, "asymmetry": 0.0, "isotope": "105Pd", "quadrupole_coupling_size_MHz": 189, "highest_NQR_line_MHz": 56.6}, "Pd2": {"Vzz_1e21_V_per_m2": -12.2, "asymmetry": 0.51, "isotope": "105Pd", "quadrupole_coupling_size_MHz": 195, "highest_NQR_line_MHz": 56.1}, "Cu": {"Vzz_1e21_V_per_m2": -4.99, "asymmetry": 0.0, "Vzz_axis": "along c", "isotope": "63Cu", "quadrupole_coupling_size_MHz": 26.5, "highest_NQR_line_MHz": 13.3}}}, "structure": {"cell": {"a": 5.46, "c": 25.967}, "sites": [["La", "3a", 0, 0, 0], ["La", "6c", 0, 0, 0.1384], ["Pd", "3b", 0, 0, 0.5], ["Pd", "18h", 0.1658, 0.8342, 0.2539], ["Cu", "6c", 0, 0, 0.3334]], "relaxed_in": "r²SCAN", "starting_structure": "a calculated one from the Alexandria database"}, "ground_state": {"method": "r²SCAN", "program": "our DFT code", "energy_above_hull_meV_per_atom": 37, "magnetic_order": "none"}, "notes_on_the_results": {"notes": ["By Löwdin's projections, Cu's d orbitals hold 9.74 electrons, and dxy + dx²−y² − (dxz + dyz)/2 − dz² is +0.02, with z along the axis of Vzz. These counts move charge from anions to cations, so they compare only between sites with like neighbours, and to about 0.03 electron. A positive imbalance makes Vzz more positive, but uneven p orbitals, which aren't counted, often outweigh it.", "The gradient at Pd1 and Pd2 is what is left of large parts that cancel. In our repeats of gradients over 0.3 × 10²¹ V/m² that passed our other checks, our DFT code's and VASP's sizes differed by over a quarter at 3 of 36 sites of Pd and 12 of 55 of Pt.", "At La1, La2, Pd1 and Pd2, a coarser mesh of k-points may change the gradient by up to a quarter, or by 0.04 × 10²¹ V/m² where it is small."]}, "run_times": {"this_property": ["Our DFT code, r²SCAN single point with electric field gradients (12 atoms, 864 k-points): 17 s on 16 vCPUs (AMD EPYC).", "Our DFT code, r²SCAN single point with electric field gradients (12 atoms, 500 k-points): 31 s on 4 vCPUs (AMD EPYC).", "Our DFT code, r²SCAN single point (12 atoms, 500 k-points): 58 s on 4 vCPUs (AMD EPYC).", "Together these used 10 vCPU-minutes."]}}